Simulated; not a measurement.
{"property": "binding of a point defect to a dislocation", "host": "InP", "host_structure": "zinc-blende", "dislocation": "30° Shockley partial", "burgers_vector": "1/6⟨112⟩, 2.41 Å long", "line": "⟨110⟩", "glide_plane": "{111}", "core": "P core", "form": "glide set, with its core atoms paired along the line", "defect": "interstitial Be", "series": ["Interstitials at the 30° Shockley partial (P core) in InP, by defect", "Interstitial Be at the dislocations of InP, by dislocation"], "definition": "The defect's energy in the perfect crystal less that at its best place found at the core, each over the same cell without it, so that a positive value means attraction. The defect is defined by the atoms added and removed, and may take any shape. The main value has the Fermi level at the middle of each method's own gap, and on each side the charge that HSE06 makes stable there, among those found. The cores' own bands keep their filling.", "cell": "A periodic cell of 576 atoms, 16.7 Å long along the line, has two straight dislocations of opposite sign, joined by a ribbon of intrinsic stacking fault. Each lies 20 Å from the nearest other, and the cell was strained to cancel its mean stress, except along the line. The two cores are chemically unlike, and can carry opposite charges, which shifts each one's electrostatic potential. One dislocation takes the defect.", "method": "Plane-wave PAW DFT in our DFT code, at 0 K, with no vibrations or spin–orbit coupling. Every run has a cutoff of 330 eV (the middle of its fade, and below the program's default for many elements) and Gaussian smearing of 0.01 eV. r²SCAN relaxed the structures, at its own lattice. The values in HSE06 and a dielectric-dependent r²SCAN hybrid (10.3% exact exchange, which is 1/ε∞ in r²SCAN) are single points on those. Each supercell's energy follows our DFT code's search for lower electronic states, magnetic ones included. The reference is a perfect supercell of 576 atoms with the same length along the line. Forces are under 0.02 eV/Å, at the k-point (¼, ¼, ¼). Charged cells have Kumagai and Oba's correction, with r²SCAN's static permittivity (a mean of 12.7), and the two cells are aligned by the potential at the atoms farthest from the cores. A charge counts only where our own test finds its carriers bound to the defect, and not spread through the cell or along a core. A carrier that only a hybrid's own relaxation would trap is missed.", "search": "At the core the learned potential PET-MAD made 96 relaxations, from unlike hollows and other places and from random leaps. At each charge of the main search another learned potential relaxed 76 starts. In 112 more in all, the interstitial had changed places with a near atom. DFT relaxed 17 structures: the lowest of those, and at other charges its own lowest. The perfect crystal was searched likewise, with 6 in DFT.", "known_errors": "This kind of calculation missed its small check against measurements. In Si, r²SCAN binds neutral O 44% and neutral B 90% more strongly than measured, and neutral Au 53% more weakly, though measurements average over sites. A weaker check of sites, mostly against images of nitride alloys, passed with 9 of 10: in eight cases in GaN, AlN and diamond (four from one experiment) r²SCAN puts the solute on the observed side of the core, as its size alone would, and in GaN it picks the dislocation that gathers more Al, but not the one that gathers more Mg. Binding energies in other hosts, and the charge levels, are unchecked. In 15 repeats, a cell with 1.8 times the atoms changed r²SCAN's binding by 0.025 eV (3%) on average, and by up to 0.08 eV (20%) for a charged dopant in GaAs. In 5, a longer line changed it by 0.016 eV (1%) on average. In 29 random cases, two searches from different seeds, one twice as wide and neither with exchanges of atoms, gave main values within 0.05 eV in 25. For a vacancy and an interstitial in SiC they differed by 0.6 and 0.7 eV (19 and 66%). In 6 cases the energy at some charge differed by over 0.1 eV, so the other charges and the levels are less sure. On 67 bindings in 14 semiconductors, r²SCAN in VASP differed by 0.024 eV (2%) on average, and at most by 0.18 eV (43%), for Cu in InP. That leaves out five in which VASP ended in another spin state, and those in which it gave no value. In 58 tests of r²SCAN, PBEsol and RPBE on small cells, these settings gave forces within 0.5% of those at 600 eV with the default cores.", "charge": {"at_the_core": 0, "in_the_perfect_crystal": 2}, "binding_energy_eV": {"r²SCAN": 1.72, "HSE06": 1.57, "dielectric-dependent r²SCAN hybrid": 1.79}, "by_charge": {"+2": {"r²SCAN at the core": "3 P at 2.17–2.20 Å, 0.0 μB, and metastable, as freeing carriers to a band gains 0.67 eV", "r²SCAN in the perfect crystal": "3 P at 2.22 Å, 0.0 μB"}, "+1": {"r²SCAN at the core": "3 P at 2.14–2.21 Å, 1.0 μB, and metastable, as freeing carriers to a band gains 1.44 eV", "r²SCAN in the perfect crystal": "3 P at 2.25 Å, 1.0 μB, and metastable, as freeing carriers to a band gains 0.12 eV"}, "0": {"r²SCAN at the core": "2 P at 2.00 Å, 0.0 μB", "r²SCAN in the perfect crystal": "leaves electrons in a band"}, "−1": {"r²SCAN at the core": "2 P at 2.00 Å, 1.0 μB, but not stable while the clean core is neutral, so the core itself may hold these carriers", "r²SCAN in the perfect crystal": "not calculated"}, "−2": {"r²SCAN at the core": "2 P at 2.00 Å, 0.0 μB, but not stable while the clean core is neutral, so the core itself may hold these carriers", "r²SCAN in the perfect crystal": "not calculated"}}, "charge_levels": {"about": "Transitions between the charges that count, in eV above the perfect crystal's valence edge, so with no shallow, hydrogen-like ones. HSE06 has only the charges that r²SCAN makes stable in or near its gap, at the core or in the crystal. The core's are given only within the window in which the clean core stays neutral, as judged by the clean array's bands and by opening a bond to trap two carriers.", "r²SCAN": {"crystal's_gap": 1.03, "in_the_perfect_crystal": "none found", "window": [0.49, 0.99], "at_the_core": "none found", "binding_eV_with_the_Fermi_level_at_the_window's_ends": [1.67, 2.67]}, "HSE06": {"crystal's_gap": 1.36, "in_the_perfect_crystal": "none found", "window": [0.55, 1.29], "at_the_core": "none found", "binding_eV_with_the_Fermi_level_at_the_window's_ends": [1.31, 2.79]}}, "structures_in_r²SCAN": {"about": "Of the main states. Atoms are given in Å from the guest, with z along the line, and at the core y normal to {111}. The crystal's nearest neighbours are 2.56 Å apart. An interstitial's clean site is the six nearest atoms of the clean cell. A Löwdin charge depends on its basis, and suits only a comparison of the two places.", "clean_core": {"period_ang": 8.35, "in_8.35_ang_of_line": {"rings_of_3_4_5_or_7_atoms": {"5": 3}, "atoms_without_their_four_usual_neighbours": {"P bonded to 3 In and 1 P": 2}}, "shortest_and_longest_bonds_ang": {"In–P": [2.51, 2.68], "P–P": [2.24, 2.24]}, "least_and_greatest_bond_angle_deg": [89, 127]}, "at_the_core": {"ang_from_the_core's_middle": 0.6, "side": "the extra half-plane's (compressed)", "clean_site's_Voronoi_volume_percent_over_the_crystal's": -0.6, "nearest_atoms": "2 P at 2.00 Å", "host_atoms_that_moved_over_0.3_bonds": 2, "Lowdin_charge_e": 1.36, "moment_added_to_the_cell_muB": 0.0, "atoms": ["Be 0.00 0.00 0.00", "P -0.05 0.05 -2.00", "P -0.01 0.04 2.00", "In -2.34 1.14 -1.70", "In 2.30 1.11 1.78", "In -0.06 -2.50 -2.06", "In -0.03 -2.50 2.16", "P 3.42 0.22 -0.35", "P 1.16 -3.29 0.03", "P -3.45 0.24 0.43", "In 2.23 1.11 -2.47", "In -2.25 1.14 2.54", "In 3.52 -2.34 -0.18", "P 1.91 3.59 1.26", "P -1.88 3.63 -1.24", "In -3.60 -2.33 0.28", "P -2.46 -3.25 -1.84", "In 0.60 4.39 -0.89"]}, "in_the_perfect_crystal": {"nearest_atoms": "3 P at 2.22 Å", "host_atoms_that_moved_over_0.3_bonds": 0, "Lowdin_charge_e": 1.46, "moment_added_to_the_cell_muB": 0.0, "charge_correction_eV": 0.22, "atoms": ["Be 0.00 0.00 0.00", "P 1.92 0.99 -0.51", "P -0.30 -2.14 -0.51", "P -1.41 0.99 1.40", "In 2.28 -1.61 -0.56", "In 0.98 2.07 1.70", "In -1.63 -1.61 1.70", "P -1.55 1.10 -2.69", "In 0.85 1.96 -2.70", "In -1.56 -1.46 -2.70", "In -2.77 1.96 -0.62", "P -0.30 -2.37 3.69", "P 2.13 1.07 3.69", "P 3.35 -2.37 1.59", "In 2.11 -1.49 3.65"]}}, "run_times": ["r²SCAN relaxation of the host alone in the dipole's cell, with a search for lower electronic states, in our DFT code (576 atoms): 53 s on one H100.", "a search of a defect's sites and shapes, with the learned potential PET-MAD, 2 runs (576 atoms): 192 to 294 s each on 16 vCPUs (Intel Xeon).", "r²SCAN relaxation of the defect in the dipole's cell, with a search for lower electronic states, in our DFT code, 17 runs (577 atoms): 50 to 177 s each on one H100.", "relaxations with a learned potential, and not DFT, 12 runs (577 atoms): 6 to 28 s each on one shared H100.", "r²SCAN relaxation of the host after the guest has left, in the dipole's cell, with a search for lower electronic states, in our DFT code, 3 runs (576 atoms): 75 to 78 s each on one H100.", "HSE06 single point of the defect in the dipole's cell, with a search for lower electronic states, in our DFT code, 2 runs (577 atoms): 124 to 127 s each on one H100.", "HSE06 single point of the host alone in the dipole's cell, with a search for lower electronic states, in our DFT code (576 atoms): 116 s on one H100.", "r²SCAN relaxation of carriers that the clean core traps, in the dipole's cell, with a search for lower electronic states, in our DFT code, 2 runs (576 atoms): 64 to 370 s each on one H200.", "HSE06 single point of carriers that the clean core traps, in the dipole's cell, with a search for lower electronic states, in our DFT code (576 atoms): 123 s on one H100.", "dielectric-dependent r²SCAN hybrid single point of the defect in the dipole's cell, with a search for lower electronic states, in our DFT code (577 atoms): 168 s on one H100.", "dielectric-dependent r²SCAN hybrid single point of the host alone in the dipole's cell, with a search for lower electronic states, in our DFT code (576 atoms): 146 s on one H200.", "r²SCAN relaxation of the host alone in the perfect supercell, with a search for lower electronic states, in our DFT code (576 atoms): 46 s on one H100.", "r²SCAN relaxation of the defect in the perfect supercell, with a search for lower electronic states, in our DFT code, 6 runs (577 atoms): 51 to 409 s each on one H100.", "HSE06 single point of the defect in the perfect supercell, with a search for lower electronic states, in our DFT code, 2 runs (577 atoms): 123 to 148 s each on one H100.", "HSE06 single point of the host alone in the perfect supercell, with a search for lower electronic states, in our DFT code (576 atoms): 111 s on one H200.", "dielectric-dependent r²SCAN hybrid single point of the defect in the perfect supercell, with a search for lower electronic states, in our DFT code (577 atoms): 166 s on one H100.", "dielectric-dependent r²SCAN hybrid single point of the host alone in the perfect supercell, with a search for lower electronic states, in our DFT code (576 atoms): 148 s on one H200."]}